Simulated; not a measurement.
{"formula": "Sr2NiO3F", "space_group": "I4mm", "property": "Bader charges", "method": {"name": "r²SCAN+U (U = 2.4 eV on Ni), with Bader's analysis of the density", "program": "our DFT code", "known_error": "In our tests on over 100 crystals, our DFT code's and VASP's mean charges of an element differed by 0.01 e in the median, and by about 0.3 e at most, in perchlorates, where our DFT code's match a calculation with all the electrons."}, "notes": ["Sites are numbered by element in the order of the structure's list, and are given only where an element's atoms differ by 0.05 e or more.", "A Bader charge is not an oxidation state: in a salt it's usually smaller, and in an alloy it also counts how the atoms share the space.", "Our own script averages the atoms' charges, and gives any maximum of the density on a bond between two like atoms of a non-metal or metalloid to those atoms.", "Electrons between the atoms, as in an electride, count as an atom's unless the density has a maximum there.", "The remaining notes are on the crystal's structure and ground state.", "r²SCAN+U can choose the wrong magnetic order, or give one to a crystal that really has none."], "caution": "The crystal's structure or ground state is in some doubt; see the notes after the results.", "values": {"mean_charges_e": {"Sr": 1.62, "Ni": 1.39, "O": -1.25, "F": -0.87}, "charges_of_unlike_sites_e": {"O1": -1.36, "O2": -1.2}, "mean_basin_volumes_Å3": {"Sr": 15.9, "Ni": 7.8, "O": 12.9, "F": 14.3}}, "structure": {"cell": {"a": 3.774, "c": 13.013}, "sites": [["Sr", "2a", 0, 0, 0], ["Sr", "2a", 0, 0, 0.2741], ["Ni", "2a", 0, 0, 0.6194], ["O", "2a", 0, 0, 0.4674], ["O", "4b", 0, 0.5, 0.1408], ["F", "2a", 0, 0, 0.8106]], "relaxed_in": "r²SCAN+U (U = 2.4 eV on Ni)", "starting_structure": "a calculated one from the Materials Project"}, "ground_state": {"method": "r²SCAN+U", "program": "our DFT code", "energy_above_hull_meV_per_atom": 36, "magnetic_order": "ferromagnetic", "kind_of_order_is_decided_in_this_method": false}, "notes_on_the_results": {"notes": ["The remaining notes are on the crystal's structure and ground state.", "The magnetic order is undecided, since the lowest states are too close to rank with confidence.", "The Ni ions lie on a symmetry axis and, by a rough count from the net moment, may have their d level partly filled. Uniform strains that split it led to no clearly lower state, but no run started from a Jahn–Teller distortion that alternates from ion to ion. So r²SCAN+U could have missed a gap that needs such a distortion, or an order of the orbitals or charges.", "The crystal comes out as a metal with its U, which suits insulators: a U favours moments, and an order of charges or orbitals that would open a gap can be missed."]}, "run_times": {"this_property": ["Our DFT code, r²SCAN+U single point with Bader charges (7 atoms, 972 k-points, spin-polarised): 70 s on 4 vCPUs (AMD EPYC)."]}}